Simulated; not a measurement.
{"formula": "Ti2PdPtGe2", "space_group": "Pm", "property": "band gap", "method": {"name": "HSE06, without phonons or spin–orbit coupling, but for the values that name the coupling", "program": "dft", "known_error": "In our tests on nine compounds of Pd, Pt or Ir without moments, none an oxide, fluoride or chloride, HSE06 missed the measured gap by 0.3 eV on average, either way."}, "notes": ["The change that spin–orbit coupling makes to the gap is from HSE06 made self-consistent with it.", "Coordinates of k are in the reciprocal axes of the conventional cell."], "values": {"band_gap_eV": 1.18, "gap_type": "indirect", "valence_top_at": "Γ", "conduction_bottom_at": "zone-boundary point k = (0.5, 0.5, −0.5)", "least_direct_gap_eV": 1.26, "least_direct_gap_at": "Γ", "band_gap_with_spin_orbit_eV": 1.13, "least_direct_gap_with_spin_orbit_eV": 1.2}, "structure": {"cell": {"a": 7.266, "b": 4.195, "c": 13.912, "beta": 100.02}, "sites": [["Ti", "1a", 0, 0, 0], ["Ti", "1a", 0.2495, 0, 0.75], ["Ti", "1a", 0.4993, 0, 0.5001], ["Ti", "1a", 0.7495, 0, 0.249], ["Ti", "1b", 0.0001, 0.5, 0.4999], ["Ti", "1b", 0.2491, 0.5, 0.249], ["Ti", "1b", 0.4994, 0.5, 0.0002], ["Ti", "1b", 0.7499, 0.5, 0.75], ["Pd", "1a", 0.187, 0, 0.5624], ["Pd", "1a", 0.6871, 0, 0.0618], ["Pd", "1a", 0.9371, 0, 0.8126], ["Pd", "1b", 0.1868, 0.5, 0.0619], ["Pt", "1a", 0.4372, 0, 0.3123], ["Pt", "1b", 0.4374, 0.5, 0.8127], ["Pt", "1b", 0.6874, 0.5, 0.5622], ["Pt", "1b", 0.9369, 0.5, 0.3123], ["Ge", "1a", 0.1249, 0, 0.3755], ["Ge", "1a", 0.3742, 0, 0.1236], ["Ge", "1a", 0.6265, 0, 0.8755], ["Ge", "1a", 0.8766, 0, 0.6258], ["Ge", "1b", 0.123, 0.5, 0.8751], ["Ge", "1b", 0.3728, 0.5, 0.6245], ["Ge", "1b", 0.6243, 0.5, 0.3746], ["Ge", "1b", 0.8741, 0.5, 0.1235]], "relaxed_in": "r²SCAN", "starting_structure": "a calculated one from the Open Quantum Materials Database"}, "ground_state": {"method": "r²SCAN", "program": "dft", "energy_above_hull_meV_per_atom": 33, "band_gap_eV": 0.92, "band_gap_with_spin_orbit_eV": 0.84, "magnetic_order": "none"}, "run_times": {"this_property": ["HSE06 single point with band energies (24 atoms, 40 k-points, bands at 5 k-points): 98 s on 32 vCPUs (Intel Xeon).", "HSE06 single point with band energies (24 atoms, 8 k-points, bands at 1 k-point): 51 s on 16 vCPUs (Intel Xeon).", "HSE06+SOC single point with band energies (24 atoms, 8 k-points, bands at 1 k-point): 3.5 min on 32 vCPUs (Intel Xeon).", "Together these used 3.0 vCPU-hours."]}}